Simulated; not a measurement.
{"formula": "MnInAlTe4", "space_group": "I-4", "property": "surface energy and band edges", "of": {"face": "(1 1 2)", "terminations": ["Te, with Te at 0.12 Å and 2 Te at 0.27 Å beneath it as cut", "MnInAl, with 2 Te at 0.78 Å beneath it as cut"]}, "method": {"name": "r²SCAN+rVV10 on a slab", "program": "dft"}, "notes": ["The cut breaks 1.5 Al–Te (2.63 Å), 1.5 In–Te (2.80 Å) and 1.5 Mn–Te (2.73 Å) bonds per nm², for the two new faces together.", "The slab's two sides differ, so its energy and stress are their means, and any pair of numbers is in the order of the terminations.", "The slab is bare and stoichiometric. A learned potential (PET-OMat) chose its cut.", "The values leave out spin–orbit coupling.", "The remaining notes are on the crystal's structure and ground state.", "Without a U, the gap in r²SCAN+rVV10 of a compound with moments on an open d shell can be several times too narrow.", "With spin–orbit coupling a gap in r²SCAN+rVV10 is usually too narrow, so it needn't be nearer the real one than the gap without.", "r²SCAN+rVV10 can choose the wrong magnetic order, or give one to a crystal that really has none."], "caution": "Some of these results are doubtful; see the notes after them.", "structure": {"cell": {"a": 6.228, "c": 11.97}, "sites": [["Mn", "2a", 0, 0, 0], ["In", "2b", 0, 0, 0.5], ["Al", "2c", 0, 0.5, 0.25], ["Te", "8g", 0.2363, 0.2533, 0.8603]], "relaxed_in": "r²SCAN+rVV10", "starting_structure": "a calculated one, made by putting other elements into a structure from the Materials Project or the Crystallography Open Database and relaxing it with the learned potential PET-OMat", "slab": {"atoms": 70, "thickness_A": 17.7, "surface_cell": {"a": 11.52, "b": 11.52, "gamma": 80.3}}}, "values": {"mean_surface_energy_J_per_m2": null, "ionisation_energy_eV": null, "electron_affinity_eV": null}, "ground_state": {"method": "r²SCAN+rVV10", "program": "dft", "energy_above_hull_meV_per_atom": 0, "magnetic_order": "antiferromagnetic"}, "notes_on_the_results": {"notes": ["As cut, the slab has an electric field inside, from a polar cut or from charge that passes between its sides, and it wasn't relaxed. Another termination of this face needn't have one. Such a field tilts a slab's levels, and makes its energy depend on its thickness. So its figures are unreliable, and none is given as a value."], "on_the_method": {"known_error": "None applies, since it gives no value."}}, "run_times": {"this_property": ["The learned potential PET-OMat, first guess at the structure, which DFT may not use (14 atoms): 8 s on 4 vCPUs (AMD EPYC).", "The learned potential PET-OMat, screening and relaxations of candidate slabs, 5 runs (at most 96 atoms): from 58 s (1 face) to 4.2 min (13 faces) on 16 vCPUs, summing to 9.3 min.", "r²SCAN+rVV10 single point, 30 runs (spin-polarised): from 14 s (14 atoms, 36 k-points) to 26 min (56 atoms, 45 k-points, cell with vacuum) on 16 vCPUs, summing to 2.1 h.", "r²SCAN+rVV10 single point (84 atoms, 25 k-points, spin-polarised, cell with vacuum): 15 min on 32 vCPUs (Intel Xeon).", "r²SCAN+rVV10 relaxation in a fixed cell, 5 runs (spin-polarised, cell with vacuum): from 5.0 min (84 atoms, 4 k-points, 5 steps) to 16 min (84 atoms, 9 k-points, 6 steps) on 16 vCPUs (Intel Xeon), summing to 46 min.", "HSE06 single point with band energies (14 atoms, 18 k-points, bands at 5 k-points, spin-polarised): 92 s on 16 vCPUs (Intel Xeon).", "r²SCAN+rVV10 single point with band energies, 2 runs (spin-polarised): 28 s (14 atoms, 18 k-points, bands at 1 k-point) and 17 min (84 atoms, 4 k-points, bands at 14 k-points, cell with vacuum) on 16 vCPUs (Intel Xeon).", "HSE06 single point, 2 runs (56 atoms, spin-polarised, cell with vacuum): 2.2 min (1 k-point) and 12 min (4 k-points) on 16 vCPUs.", "Together these used 65 vCPU-hours.", "These runs were for 8 cuts of its faces together."]}}